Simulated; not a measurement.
{"formula": "NbMnNiIr", "space_group": "Pmmm", "property": "Mössbauer parameters", "of": {"nucleus": "193Ir"}, "method": {"name": "r²SCAN", "program": "dft", "known_error": "These runs use the DFT code's usual PAW data, as the ground state did."}, "notes": ["The hyperfine field rests on the calculated magnetic order, leaves out its orbital and dipolar parts, which can be as large, and isn't given as a value. It has hardly been tested at this nucleus, and may be several times off.", "Spin–orbit coupling is left out, which can move the gradients at and beside Ir. In our tests it moved some heavy elements' by next to nothing, and Bi's in Bi₂Se₃ by over half.", "The gradients are those of the magnetic state, whose order, uneven filling of the orbitals or slight distortion can give a site a gradient or an asymmetry that the structure's symmetry forbids.", "The remaining notes are on the crystal's structure and ground state.", "r²SCAN can give a metal moments that are too large, or that the real one lacks, and can choose the wrong order."], "values": {"sites": {"Ir": {"isomer_shift_mm_per_s": 1.42, "quadrupole_splitting_mm_per_s": -1.06, "Vzz_1e21_V_per_m2": -6.56, "asymmetry": 0.54, "Vzz_axis": "along b", "contact_hyperfine_field_T": null}}}, "structure": {"cell": {"a": 3.807, "b": 3.883, "c": 3.74}, "sites": [["Nb", "1a", 0, 0, 0], ["Mn", "1f", 0.5, 0.5, 0], ["Ni", "1g", 0, 0.5, 0.5], ["Ir", "1d", 0.5, 0, 0.5]], "relaxed_in": "r²SCAN", "starting_structure": "a calculated one from the Alexandria database"}, "ground_state": {"method": "r²SCAN", "program": "dft", "energy_above_hull_meV_per_atom": 75, "magnetic_order": "ferromagnetic"}, "notes_on_the_results": {"notes": ["The parameters are for atoms at rest. Velocities are for the γ ray of 73 keV. The splitting has the sign of eQVzz, for the ground level's tabulated quadrupole moment Q of +751 mb (Stone, IAEA, INDC(NDS)-0833, 2021).", "At Ir the calculation gives a contact hyperfine field of −88.8 T, counted as positive along the crystal's net spin moment.", "By Löwdin's projections in the DFT code, Ir's d orbitals hold 8.03 electrons, and dxy + dx²−y² − (dxz + dyz)/2 − dz² is −0.05, with z along the axis of Vzz. These counts move charge from anions to cations, so they compare only between sites with like neighbours, and to about 0.03 electron. A positive imbalance makes Vzz more positive, but uneven p orbitals, which aren't counted, often outweigh it.", "The isomer shift is against Ir metal, from the density at the nucleus by a straight line that is fitted to the measured shifts of 7 sites. So few sites make the known error itself unsure, and five of them are complex ions, which we calculated in salts of our own choice."]}, "run_times": {"this_property": ["r²SCAN single point with electric field gradients (4 atoms, 17,640 k-points, spin-polarised): 1.9 min on 16 vCPUs (Intel Xeon).", "r²SCAN single point with electric field gradients on a coarser k-mesh as a check (4 atoms, 6,750 k-points, spin-polarised): 66 s on 16 vCPUs (Intel Xeon).", "r²SCAN single point (4 atoms, 3,744 k-points, spin-polarised): 68 s on 16 vCPUs (AMD EPYC).", "Together these used 66 vCPU-minutes."]}}